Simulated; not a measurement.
{"formula": "Zn4P6N12Se", "space_group": "I-43m", "property": "surface energy and band edges", "of": {"face": "(2 1 1)", "terminations": ["half a plane of N, with N at 0.33 Å beneath it as cut", "half a plane of N, with 2 P at 0.66 Å beneath it as cut"]}, "method": {"name": "r²SCAN on a slab, with HSE06 for the band edges that are marked so", "program": "dft", "known_error": "In our tests on ten faces, ionisation energies were on average 0.4 eV off in HSE06 and 0.8 in r²SCAN, and up to 1.1 and 1.7 too low (MgO), and seven faces' affinities 0.3 and 0.4 eV off on average, and up to 0.9 and 1.2; the surface energy is untested."}, "notes": ["The band edges given are the crystal's own.", "Broken P–N bonds may be left dangling, and a face that rebonds can have a far lower energy and other band edges.", "The surface stress is rough: in our test on one face of a metal, it went from 0.8 to 1.9 N/m with the mesh and the thickness.", "The cut leaves half of one plane on each side, and a face that ends in a whole plane can have very different values.", "The cut breaks 4.8 P–N (1.63 Å), 4.8 Zn–N (2.02 Å) and 1.2 Zn–Se (2.45 Å) bonds per nm², for the two new faces together.", "The slab's two sides differ, so its energy and stress are their means, and any pair of numbers is in the order of the terminations.", "The slab is bare and stoichiometric. A learned potential (PET-OMat) chose its cut and starting positions, from which r²SCAN relaxed it, with its middle held. A reconstruction may have been missed.", "The remaining notes are on the crystal's structure and ground state.", "The gap in r²SCAN is typically 20 to 30% too narrow, by our tests."], "caution": "Some of these results are doubtful; see the notes after them.", "structure": {"cell": {"a": 8.226}, "sites": [["Zn", "8c", 0.1716, 0.1716, 0.1716], ["P", "12d", 0.25, 0.5, 0], ["N", "24g", 0.141, 0.141, 0.4128], ["Se", "2a", 0, 0, 0]], "relaxed_in": "r²SCAN", "starting_structure": "a calculated one from the Open Quantum Materials Database", "slab": {"atoms": 138, "thickness_A": 20.1, "surface_cell": {"a": 7.12, "b": 11.63, "gamma": 90.0}}}, "values": {"mean_surface_energy_J_per_m2": 2.12, "ionisation_energy_eV": [6.99, 7.16], "electron_affinity_eV": [2.15, 2.33], "ionisation_energy_hse06_eV": [7.59, 7.74], "electron_affinity_hse06_eV": [1.74, 1.88], "work_function_eV": [6.03, 6.21], "mean_tensile_surface_stress_averaged_over_directions_N_per_m": -0.1, "outer_atoms_move_out_from_slab_middle_A": [{"N": -0.14}, {"N": -0.24}]}, "ground_state": {"method": "r²SCAN", "program": "dft", "energy_above_hull_meV_per_atom": 0, "magnetic_order": "none"}, "notes_on_the_results": {"notes": ["Relaxing moves Zn atoms by up to 1.1 Å, so the values are of a face that has rearranged, and may no longer end as it was cut.", "The slab has no gap, because its faces have states of their own or charge passes between them. Moments or a larger reconstruction could open a gap and lower the energy.", "HSE06 was run on a mesh that is coarse for a slab with no gap, so its band edges are less sure.", "Another cut of this face, which the learned potential puts about as low or lower, wasn't calculated to the end or failed a check."]}, "run_times": {"this_property": ["The learned potential PET-OMat, first guess at the structure, which DFT may not use (23 atoms): 7 s on 4 vCPUs (AMD EPYC).", "The learned potential PET-OMat, screening and relaxations of candidate slabs, 5 runs: from 2.7 min (at most 128 atoms, 1 face) to 7.6 min (at most 200 atoms, 2 faces) on 16 vCPUs, summing to 24 min.", "r²SCAN single point, 22 runs: from 18 s (92 atoms, 2 k-points, cell with vacuum) to 7.1 min (138 atoms, 40 k-points, cell with vacuum) on 16 vCPUs (AMD EPYC), summing to 48 min.", "r²SCAN single point, 5 runs: from 12 s (23 atoms, 54 k-points) to 73 s (46 atoms, 30 k-points) on 4 vCPUs (AMD EPYC), summing to 3.1 min.", "r²SCAN relaxation in a fixed cell, 10 runs (cell with vacuum): from 31 s (69 atoms, 4 k-points, 7 steps) to 14 min (115 atoms, 25 k-points, 16 steps) on 16 vCPUs (AMD EPYC), summing to 40 min.", "HSE06 single point with band energies (23 atoms, 3×3×3 k-mesh, bands at 4 k-points): 37 s on 16 vCPUs (AMD EPYC).", "r²SCAN single point with band energies (23 atoms, 3×3×3 k-mesh, bands at 1 k-point): 8 s on 4 vCPUs (AMD EPYC).", "r²SCAN single point with band energies, 2 runs (cell with vacuum): 95 s (115 atoms, 9 k-points, bands at 16 k-points) and 3.3 min (138 atoms, 6 k-points, bands at 17 k-points) on 16 vCPUs (AMD EPYC).", "HSE06 single point, 3 runs (cell with vacuum): from 15 min (69 atoms, 4 k-points) to 1.7 h (69 atoms, 9 k-points) on 16 vCPUs (AMD EPYC), summing to 2.3 h.", "HSE06 single point (92 atoms, 6 k-points, cell with vacuum): 82 min on 32 vCPUs (AMD EPYC).", "Together these used 112 vCPU-hours.", "These runs were for 6 cuts of its faces together."]}}